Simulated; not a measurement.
{"formula": "LiCl3", "space_group": "P2_1/m", "property": "effective masses", "method": {"name": "r²SCAN+rVV10 without spin–orbit coupling or phonons, as the bare bands' conductivity masses, averaged over each edge's carriers at 300 K", "program": "The DFT code and BoltzTraP2 26.3.1"}, "notes": ["The layers lie in the ab plane.", "A carrier's mass is the harmonic mean over directions.", "The distance to the next band is the least at one k-point, among the states within 0.1 eV of the edge.", "Values are capped at 50 mₑ. A heavier mass is only rough, and the interpolation's noise can make it far too light.", "Coordinates of k are in the reciprocal axes of the conventional cell.", "The remaining notes are on the crystal's structure and ground state.", "The gap of a halide in r²SCAN+rVV10 is typically 25 to 35% too narrow, by our tests."], "caution": "Some of these results are doubtful; see the notes after them.", "structure": {"cell": {"a": 4.804, "b": 3.797, "c": 10.077, "beta": 105.31}, "sites": [["Li", "2e", 0.2166, 0.25, 0.446], ["Cl", "2e", 0.2453, 0.25, 0.9138], ["Cl", "2e", 0.6962, 0.25, 0.4029], ["Cl", "2e", 0.8488, 0.25, 0.7847]], "relaxed_in": "r²SCAN+rVV10", "starting_structure": "a calculated one from the Alexandria database"}, "values": {"electron_mass_mₑ": 3.6, "electron_masses_by_direction_mₑ": {"at 27° from the normal to the bc plane": 2.3, "along b": 2.7, "at 5° from [10−1]": "over 50"}, "electron_mass_within_layers_mₑ": 3.2, "electron_density_of_states_mass_mₑ": 6.7, "effective_density_of_conduction_states_at_300_K_per_cm3": 4.3e+20, "conduction_bottom_at": "near k = (0.28, 0, 0.26)", "distance_to_the_next_conduction_band_eV": 0.8, "hole_mass_mₑ": 2.9, "hole_masses_by_direction_mₑ": {"along b": 1.2, "at 22° from the normal to the bc plane": 5.9, "along [10−1]": "over 50"}, "hole_mass_within_layers_mₑ": 2.1, "hole_density_of_states_mass_mₑ": 6.9, "effective_density_of_valence_states_at_300_K_per_cm3": 4.5e+20, "valence_top_at": "near k = (0.17, 0, 0.33)", "distance_to_the_next_valence_band_eV": 0.13}, "ground_state": {"method": "r²SCAN+rVV10", "program": "dft", "energy_above_hull_meV_per_atom": 57, "magnetic_order": "none"}, "notes_on_the_results": {"notes": ["Electrons, whose edge lies at a point near k = (0.28, 0, 0.26): 2.30 mₑ at 27° from the normal to the bc plane, 2.67 along b and 58 at 5° from [10−1], with a harmonic mean of 3.63. Within the layers the mass runs from 2.67 mₑ along b to 4.07 along a, with a harmonic mean of 3.22. Their density-of-states mass, with all bands and valleys, is 6.69 mₑ. At the edge's own wavevector, the next band lies 0.95 eV higher. Among the states within 0.1 eV of the edge, that vertical distance falls to about 0.80 eV.", "Holes, whose edge lies at a point near k = (0.17, 0, 0.33): 1.17 mₑ along b, 5.87 at 22° from the normal to the bc plane and 110 along [10−1], with a harmonic mean of 2.90. Within the layers the mass runs from 1.17 mₑ along b to 9.01 along a, with a harmonic mean of 2.07. Their density-of-states mass, with all bands and valleys, is 6.87 mₑ. At the edge's own wavevector, the next band lies 0.30 eV lower. Among the states within 0.1 eV of the edge, that vertical distance falls to about 0.13 eV.", "HSE06 puts the valence top at Γ, so the holes' masses may differ from these.", "The remaining notes are on the crystal's structure and ground state.", "The crystal's relaxation moved far from the starting structure."], "on_the_method": {"known_error": "We have no test on bands as narrow as its electrons', whose masses depend strongly on the functional, and whose real carriers often hop as small polarons, while in our tests the holes' masses of nine semiconductors were 13% off HSE06's."}}, "run_times": {"this_property": ["r²SCAN+rVV10 single point with band energies, 2 runs (8 atoms, 48 k-points): 7 s (bands at 2 k-points) and 16 s (bands at 91 k-points) on 4 vCPUs (Intel Xeon).", "r²SCAN+rVV10 single point with band energies, 4 runs (8 atoms, 48 k-points): from 7 s (bands at 259 k-points) to 12 s (bands at 272 k-points) on 16 vCPUs (Intel Xeon), summing to 37 s.", "BoltzTraP2, band interpolation and Boltzmann transport (8 atoms, 5 bands, 594 irreducible k-points): 8 s on 4 vCPUs (AMD EPYC).", "Together these used 12 vCPU-minutes."]}}